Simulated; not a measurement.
{"formula": "Bi6Cr5Se16", "space_group": "P-1", "property": "band gap", "method": {"name": "HSE06, without phonons or spin–orbit coupling", "program": "dft", "known_error": "In our tests HSE06 left no gap in two magnets that are measured to have one of about 1 eV or more."}, "notes": ["The calculation keeps the crystal's symmetry, so it could miss a gap that needs orbitals or charges to order, or atoms to pair.", "The remaining notes are on the crystal's structure and ground state.", "Without a U, r²SCAN can turn an insulating sulfide or selenide with moments into a metal, as r²SCAN did GaV₄S₈ in our tests, though most such metals had no gap in HSE06 either.", "r²SCAN can give a metal moments that are too large, or that the real one lacks, and can choose the wrong order."], "caution": "The crystal's structure or ground state is in some doubt; see the notes after the results.", "values": {"band_gap_eV": 0.0}, "structure": {"cell": {"a": 6.34, "b": 9.642, "c": 11.638, "alpha": 83.03, "beta": 84.43, "gamma": 71.78}, "sites": [["Bi", "2i", 0.0639, 0.1367, 0.3172], ["Bi", "2i", 0.3027, 0.1759, 0.6435], ["Bi", "2i", 0.3437, 0.4981, 0.3486], ["Cr", "1a", 0, 0, 0], ["Cr", "2i", 0.1986, 0.6011, 0.999], ["Cr", "2i", 0.3964, 0.2027, 0.0001], ["Se", "2i", 0.0829, 0.2161, 0.8796], ["Se", "2i", 0.1038, 0.8332, 0.4142], ["Se", "2i", 0.1227, 0.38, 0.1236], ["Se", "2i", 0.2437, 0.4831, 0.6009], ["Se", "2i", 0.2771, 0.8158, 0.8818], ["Se", "2i", 0.3144, 0.9915, 0.1237], ["Se", "2i", 0.4441, 0.1742, 0.3969], ["Se", "2i", 0.483, 0.4168, 0.8823]], "relaxed_in": "r²SCAN", "starting_structure": "a calculated one from the Alexandria database"}, "ground_state": {"method": "r²SCAN", "program": "dft", "energy_above_hull_meV_per_atom": 43, "band_gap_eV": 0.0, "band_gap_with_spin_orbit_eV": 0.0, "magnetic_order": "ferromagnetic", "kind_of_order_is_decided_in_this_method": false}, "notes_on_the_results": {"notes": ["Neither spin has a gap at the Fermi level in HSE06.", "The remaining notes are on the crystal's structure and ground state.", "The crystal's relaxation began in space group Cm with 27 atoms in the primitive cell, and didn't keep that symmetry.", "The magnetic order is undecided, since an order that lay near or below parallel spins in rougher runs has no final run on this structure."]}, "run_times": {"this_property": ["HSE06 single point with band energies, 2 runs (27 atoms, 18 k-points, bands at 11 k-points, spin-polarised): 2.3 to 5.3 min each on 32 vCPUs.", "PBEsol+U single point, 6 runs (27 atoms, 6 k-points, spin-polarised): 12 to 18 s each on 4 vCPUs (AMD EPYC), summing to 98 s.", "PBEsol+U search for the lowest filling of the orbitals (27 atoms, 6 k-points, spin-polarised, light settings): 56 s on 4 vCPUs (AMD EPYC).", "Together these used 4.2 vCPU-hours."]}}